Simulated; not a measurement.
{"step": "WCp2* → W(Cp)* + (Cp)*", "abbreviations": {"Cp": "cyclopentadienyl, C5H5"}, "face": "W(110)", "about": "Part of a network of reactions for the thermal atomic layer deposition of W on itself. The slab was cut from the crystal at rev-vdW-DF2's lattice (a = 3.172 Å), and is 6.7 Å thick, with its lowest 50% of atoms held. In rev-vdW-DF2's tests of this slab with Cl, CO and an adatom, a finer k-mesh than the energies' moved an energy of adsorption by up to 0.04 eV (2.1%), a wider cell (where the site was the same) by 0.010 eV (0.5%), and more held layers by 0.02 eV (0.8%), where the percentages are of those energies' mean size.", "method": "Plane-wave PAW DFT in our DFT code. rev-vdW-DF2 made the structures and vibrations, from starts that learned potentials proposed, and r²SCAN+rVV10, optB88-vdW and RPBE are single points on those structures. optB88-vdW is close kin to rev-vdW-DF2, so their agreement shows little, and RPBE has no dispersion, so it binds large fragments too weakly. A star marks what is adsorbed. Each fragment is alone in its cell on a clean face, where a film that grows is crowded and rough. Energies are electronic, with no zero-point energy unless they say so. The slab is W100, with its lowest 50 atoms held, in a cell of 1.78 nm² by 25 Å, with a dipole correction. Its k-mesh is 2×2 shifted for structures and 3×3 shifted for energies, which are extrapolated from a Gaussian smearing of 0.2 eV. Each energy had a search for lower electronic states. rev-vdW-DF2's also tested for a magnet, and the other methods have spin only where it found one. Wavenumbers are with the slab held still, so by the reduced mass the stretch of a bond to one of its atoms is too low, by up to about half where that atom is much the lighter. Reactants and products are each at their lowest found, and apart, from runs that aren't among those timed here. Atoms count as bonded within 1.22 times the sum of their covalent radii plus 0.1 Å, and hollows of different stacking aren't told apart.", "search": "The learned potential PET-MAD began 32 scans, and refined the lowest, which it also tried at 24 other places. Another learned potential climbed from 32 copies of the lowest tops. DFT tried 4 of the lowest paths, and a lower one may exist. Moves between sites and conformers are taken to be faster than the step. One calculator jumped between all these structures, which is the likely cause of any warning on its trajectory's energy.", "known_errors": ["Against 15 barriers of small molecules on Ru, Rh, Ir and NiAl, derived from measurements (three are those of functionals that match molecular beams, one of them RPBE), the mean absolute error was 0.41 eV (46% of the mean size) in rev-vdW-DF2, 0.50 (55%) in r²SCAN+rVV10, 0.35 (39%) in optB88-vdW and 0.16 (18%) in RPBE. On average rev-vdW-DF2 put the 7 from the gas 0.56 eV (77%) too low, the 5 splittings on the surface 0.29 eV (31%) too low and the 3 recombinations 0.28 eV (22%) too high. In rev-vdW-DF2, 29 differences between them of over 0.2 eV (0.87 on average) were 58% off, and 86% had the right sign. So rev-vdW-DF2 missed our pass mark (0.2 eV and 25%, with differences under 50% off and 85% right in sign). RPBE met it. Trends between faces are barely tested. No measured case had a halogen, a precursor or a large ligand, or was on Mo or a silicide.", "In all 26 whole reactions that were checked against tabulated enthalpies (of metal halides, carbonyls and RuO₄), all four methods put the way from the gaseous precursor to the film too far uphill, by a mean 1.6 to 1.9 eV a molecule (47% to 57% of the mean size). Their spread doesn't show this error, and how it's shared among the steps is unknown.", "A random 162 steps were searched again on PET-MAD alone, about three times as hard and from another seed. In rev-vdW-DF2 its top was over 0.1 eV lower (about 14% of a typical barrier) in 24, and that much higher in 11. Only 10 of the lower ones were converged saddles that lead to the products, and those were at most 0.5 eV lower.", "As a test of the program alone, VASP made r²SCAN+rVV10 single points on the same structures for 1099 steps of smaller fragments without spin. Its barriers differed from our DFT code's by a mean 0.004 eV (0.6% of their mean size), and by at most 0.03."], "outcome": "The top is a saddle that was converged on DFT's forces, with a negative curvature along its mode. DFT relaxations from its two sides gave the structures before and after it. Those could stop at 0.05 eV/Å, so either may be a shelf and no true minimum.", "top_above_the_reactants_eV": {"rev-vdW-DF2": 0.92, "r²SCAN+rVV10": 1.01, "optB88-vdW": 0.75, "RPBE": 0.68, "range": "0.33 eV, 39% of their mean size (0.26 eV without RPBE)"}, "reaction_energy_eV": {"rev-vdW-DF2": 0.12, "r²SCAN+rVV10": 0.02, "optB88-vdW": 0.01, "RPBE": -0.3, "range": "0.42 eV, 373% of their mean size (0.11 eV without RPBE)", "signs": "differ, but only by RPBE's"}, "rates": {"about": "By transition-state theory, at kT/h over the highest in free energy of the top and the two sides, with no tunnelling, diffusion or count of equivalent paths. Where two fragments meet, a constant is per site, and is to be multiplied by both coverages. The adsorbate's atoms vibrate harmonically on a rigid slab, with imaginary modes and those under 50 cm⁻¹ raised to that, which understates the entropy of what is loosely bound.", "°C": [200, 300, 400], "forward": {"rev-vdW-DF2_zero_point_change_to_the_top_eV": 0.06, "rev-vdW-DF2_prefactor_over_the_top_at_300_°C_per_s": "1.9e+13", "log10_rate_constant_per_s": {"rev-vdW-DF2": [2.9, 4.7, 6.0], "r²SCAN+rVV10": [1.9, 3.9, 5.3], "optB88-vdW": [4.7, 6.2, 7.3], "RPBE": [5.4, 6.8, 7.8], "range": [3.5, 2.9, 2.5], "range_without_RPBE": [2.8, 2.3, 2.0]}}, "backward": {"rev-vdW-DF2_zero_point_change_to_the_top_eV": -0.03, "rev-vdW-DF2_prefactor_over_the_top_at_300_°C_per_s": "3.0e+12", "log10_rate_constant_per_s": {"rev-vdW-DF2": [4.2, 5.7, 6.7], "r²SCAN+rVV10": [2.2, 4.0, 5.3], "optB88-vdW": [4.9, 6.2, 7.2], "RPBE": [2.3, 4.1, 5.3], "range": [2.7, 2.2, 1.9], "range_without_RPBE": [2.7, 2.2, 1.9]}}}, "in_rev-vdW-DF2": {"apart": {"WCp2*": "W to 4 W; C to 1 W (×4); C to 2 W; C to 3 W", "W(Cp)*": "W to 4 W", "(Cp)*": "C to 1 W; C to 2 W (×4)"}, "along_the_path": {"before": {"eV_against_the_top_on_the_structures_mesh": -0.37, "parting_W1–C4_Å": 2.41, "bonded": "W to 4 W; C to 1 W (×3); C to 2 W (×2)"}, "top": {"eV_against_the_top_on_the_structures_mesh": 0.0, "parting_W1–C4_Å": 3.39, "bonded": "W to 4 W; C to 1 W (×4); C to 2 W"}, "after": {"eV_against_the_top_on_the_structures_mesh": -0.76, "parting_W1–C4_Å": 4.29, "bonded": "W to 4 W; C to 1 W; C to 2 W (×4)"}}, "at_the_top": {"bonds_to_the_slab_Å": {"W1–W(s)": [2.52, 2.57, 2.67, 3.06], "C2–W(s)": [2.3], "C4–W(s)": [2.65], "C6–W(s)": [2.37], "C8–W(s)": [2.21], "C10–W(s)": [2.32, 2.46]}, "own_bonds_Å": {"C2–C4": 1.4, "C4–C6": 1.47, "C6–C8": 1.5, "C2–C10": 1.47, "C8–C10": 1.51, "W1–C12": 2.39, "W1–C14": 2.46, "C12–C14": 1.42, "W1–C16": 2.46, "C14–C16": 1.42, "W1–C18": 2.39, "C16–C18": 1.42, "W1–C20": 2.35, "C12–C20": 1.43, "C18–C20": 1.43}, "bader_charge_e": -0.9, "bader_charges_e": {"W1": 0.4, "C2": -0.19, "C4": -0.1, "C6": -0.26, "C8": -0.27, "C10": -0.33, "C12": -0.14, "C14": -0.11, "C16": -0.11, "C18": -0.16, "C20": -0.17}, "work_function_eV": {"clean": 5.04, "with_it": 4.32}, "d_band_centre_of_the_bonded_atoms_when_clean_eV": 0.01, "largest_move_of_a_slab_atom_Å": 0.17, "wavenumbers_cm-1": "53i 42 56 62 88 106 111 146 155 236 266 284 293 302 318 520 551 570 574 674 694 741 761 769 773 779 795 817 819 846 854 861 880 888 912 973 982 992 996 1042 1045 1049 1106 1154 1170 1237 1242 1298 1334 1349 1385 1409 1413 2777 2999 3066 3122 3125 3129 3135 3140 3150 3155", "structure_Å": "W1 0.00 0.00 1.92; C2 4.28 1.29 2.41; H3 4.18 2.30 2.81; C4 3.33 0.27 2.51; H5 2.35 0.41 2.97; C6 3.92 -1.04 2.22; H7 3.54 -1.93 2.74; C8 5.40 -0.83 2.09; H9 6.08 -1.36 2.76; C10 5.53 0.67 1.93; H11 6.48 1.16 2.26; C12 -1.34 0.75 3.75; H13 -1.93 1.66 3.66; C14 -1.79 -0.57 3.51; H15 -2.79 -0.85 3.16; C16 -0.72 -1.47 3.76; H17 -0.75 -2.55 3.63; C18 0.41 -0.71 4.17; H19 1.37 -1.11 4.46; C20 0.03 0.67 4.17; H21 0.64 1.52 4.48; W(s) -0.70 -1.48 0.00; W(s) -1.58 1.16 0.11; W(s) 2.05 -1.41 0.12; W(s) 1.20 1.22 0.01; W(s) 3.96 1.26 0.13; W(s) 4.80 -1.49 0.07; W(s) 6.71 1.18 0.00"}}, "notes": ["Whatever has over nine atoms other than H is in a wider cell than the rest. Each energy is taken against its own cell's clean slab."], "doubts": ["Some of these results are doubtful; see the notes after them."], "notes_on_the_results": {"doubts": ["WCp2* has a ring that lies on the slab, and holds its W by only one carbon, so it's well on the way to splitting."]}, "run_times": ["a search for a fragment's poses with the learned potential PET-MAD (121 atoms): 805 s on 16 vCPUs (AMD EPYC).", "a search for a step's saddles with the learned potential PET-MAD (121 atoms): 1,969 s on 16 vCPUs (AMD EPYC).", "rev-vdW-DF2 search for a saddle and its ends in our DFT code, with the learned potential PET-MAD choosing the steps, 2 runs (121 atoms): 1,615 to 7,884 s each on 16 vCPUs (AMD EPYC).", "rev-vdW-DF2 relaxation of a slab in our DFT code (100 atoms): 89 s on 16 vCPUs (AMD EPYC).", "rev-vdW-DF2 single point on a slab in our DFT code, with a search for lower electronic states, 3 runs (100 to 121 atoms): 66 to 1,975 s each on 16 vCPUs (AMD EPYC, Intel Xeon).", "r²SCAN+rVV10 single point on a slab in our DFT code, with a search for lower electronic states, 2 runs (100 to 121 atoms): 385 to 1,125 s each on 16 vCPUs (AMD EPYC, Intel Xeon).", "optB88-vdW single point on a slab in our DFT code, with a search for lower electronic states, 2 runs (100 to 121 atoms): 130 to 134 s each on 16 vCPUs (AMD EPYC).", "RPBE single point on a slab in our DFT code, with a search for lower electronic states, 2 runs (100 to 121 atoms): 106 to 159 s each on 16 vCPUs (AMD EPYC, Intel Xeon).", "searches for saddles and their ends with a learned potential, and not DFT (121 atoms): 39 s on one shared H100.", "rev-vdW-DF2 force constants of an adsorbate by finite differences in our DFT code, 4 runs (121 atoms): 1,083 to 1,838 s each on 16 vCPUs (AMD EPYC)."]}